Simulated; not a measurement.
{"step": "Al(N(CH3)2)3Cl* → Al(N(CH3)2)3* + Cl*", "face": "D0₂₃-ZrAl₃(110)", "about": "Part of a network of reactions for the thermal atomic layer deposition of ZrAl3 on itself. The slab was cut from the crystal at rev-vdW-DF2's lattice (a = 4.007, c = 17.296 Å), and is 8.6 Å thick, with its lowest 57% of atoms held and Al outermost. In rev-vdW-DF2 it had the lowest surface energy of 26 endings of 5 low-index faces that aren't polar, each in its smallest cell, at chemical potentials midway between those of the film's equilibria with its two neighbouring solids. In rev-vdW-DF2's tests of this slab with Cl, CO and an adatom, a finer k-mesh than the energies' moved an energy of adsorption by up to 0.03 eV (1.9%), a wider cell (where the site was the same) by 0.01 eV (0.7%), and more held layers by 0.05 eV (3.6%), where the percentages are of those energies' mean size. The film is taken to be this form of the crystal, though it may grow in another, or be amorphous.", "method": "Plane-wave PAW DFT in our DFT code. rev-vdW-DF2 made the structures and vibrations, from starts that learned potentials proposed, and r²SCAN+rVV10, optB88-vdW and RPBE are single points on those structures. optB88-vdW is close kin to rev-vdW-DF2, so their agreement shows little, and RPBE has no dispersion, so it binds large fragments too weakly. A star marks what is adsorbed. Each fragment is alone in its cell on a clean face, where a film that grows is crowded and rough. Energies are electronic, with no zero-point energy unless they say so. The slab is Al110Zr30, with its lowest 80 atoms held, in a cell of 2.45 nm² by 27.5 Å, with a dipole correction. Its k-mesh is 2×2 shifted for structures and 2×2 shifted for energies, which are extrapolated from a Gaussian smearing of 0.2 eV. Each energy had a search for lower electronic states. rev-vdW-DF2's also tested for a magnet, and the other methods have spin only where it found one. Wavenumbers are with the slab held still, so by the reduced mass the stretch of a bond to one of its atoms is too low, by up to about half where that atom is much the lighter. Reactants and products are each at their lowest found, and apart, from runs that aren't among those timed here. For a metal complex that any cycle doses, a whole silane, H2, O2, O3 and N2O, that is only among the forms in which it lands from the gas. Atoms count as bonded within 1.22 times the sum of their covalent radii plus 0.1 Å, and hollows of different stacking aren't told apart.", "search": "The learned potential PET-MAD began 18 scans and 40 guesses with the bonds half made, and refined the lowest, which it also tried at 24 other places. Another learned potential climbed from 32 copies of the lowest tops. DFT tried 3 of the lowest paths, and a lower one may exist. Moves between sites and conformers are taken to be faster than the step. One calculator jumped between all these structures, which is the likely cause of any warning on its trajectory's energy.", "known_errors": ["Against 15 barriers of small molecules on Ru, Rh, Ir and NiAl, derived from measurements (three are those of functionals that match molecular beams, one of them RPBE), the mean absolute error was 0.41 eV (46% of the mean size) in rev-vdW-DF2, 0.50 (55%) in r²SCAN+rVV10, 0.35 (39%) in optB88-vdW and 0.16 (18%) in RPBE. On average rev-vdW-DF2 put the 7 from the gas 0.56 eV (77%) too low, the 5 splittings on the surface 0.29 eV (31%) too low and the 3 recombinations 0.28 eV (22%) too high. In rev-vdW-DF2, 29 differences between them of over 0.2 eV (0.87 on average) were 58% off, and 86% had the right sign. So rev-vdW-DF2 missed our pass mark (0.2 eV and 25%, with differences under 50% off and 85% right in sign). RPBE met it. Trends between faces are barely tested. No measured case had a halogen, a precursor or a large ligand, or was on Mo or a silicide.", "In all 26 whole reactions that were checked against tabulated enthalpies (of metal halides, carbonyls and RuO₄), all four methods put the way from the gaseous precursor to the film too far uphill, by a mean 1.6 to 1.9 eV a molecule (47% to 57% of the mean size). Their spread doesn't show this error, and how it's shared among the steps is unknown.", "A random 162 steps were searched again on PET-MAD alone, about three times as hard and from another seed. In rev-vdW-DF2 its top was over 0.1 eV lower (about 14% of a typical barrier) in 24, and that much higher in 11. Only 10 of the lower ones were converged saddles that lead to the products, and those were at most 0.5 eV lower.", "As a test of the program alone, VASP made r²SCAN+rVV10 single points on the same structures for 1099 steps of smaller fragments without spin. Its barriers differed from our DFT code's by a mean 0.004 eV (0.6% of their mean size), and by at most 0.03."], "outcome": "The top is a saddle that was converged on DFT's forces, with a negative curvature along its mode. DFT relaxations from its two sides gave the structures before and after it. Those could stop at 0.05 eV/Å, so either may be a shelf and no true minimum.", "top_above_the_reactants_eV": {"rev-vdW-DF2": 0.72, "r²SCAN+rVV10": 0.77, "optB88-vdW": 0.73, "RPBE": 0.46, "range": "0.31 eV, 46% of their mean size (0.05 eV without RPBE)"}, "reaction_energy_eV": {"rev-vdW-DF2": -0.4, "r²SCAN+rVV10": -0.39, "optB88-vdW": -0.32, "RPBE": -0.61, "range": "0.29 eV, 67% of their mean size (0.08 eV without RPBE)", "signs": "agree"}, "rates": {"about": "By transition-state theory, at kT/h over the highest in free energy of the top and the two sides, with no tunnelling, diffusion or count of equivalent paths. Where two fragments meet, a constant is per site, and is to be multiplied by both coverages. The adsorbate's atoms vibrate harmonically on a rigid slab, with imaginary modes and those under 50 cm⁻¹ raised to that, which understates the entropy of what is loosely bound.", "°C": [200, 300, 400], "forward": {"rev-vdW-DF2_zero_point_change_to_the_top_eV": -0.06, "rev-vdW-DF2_prefactor_over_the_top_at_300_°C_per_s": "7.9e+13", "log10_rate_constant_per_s": {"rev-vdW-DF2": [6.8, 8.1, 9.0], "r²SCAN+rVV10": [6.3, 7.7, 8.7], "optB88-vdW": [6.7, 8.0, 8.9], "RPBE": [9.6, 10.4, 11.0], "range": [3.3, 2.7, 2.3], "range_without_RPBE": [0.5, 0.4, 0.3]}}, "backward": {"rev-vdW-DF2_zero_point_change_to_the_top_eV": 0.01, "rev-vdW-DF2_prefactor_over_the_top_at_300_°C_per_s": "7.9e+12", "log10_rate_constant_per_s": {"rev-vdW-DF2": [0.8, 3.0, 4.4], "r²SCAN+rVV10": [0.5, 2.7, 4.2], "optB88-vdW": [1.7, 3.6, 5.0], "RPBE": [1.4, 3.4, 4.8], "range": [1.2, 0.9, 0.8], "range_without_RPBE": [1.2, 0.9, 0.8]}}}, "in_rev-vdW-DF2": {"apart": {"Al(N(CH3)2)3Cl*": "Al to 1 Al; N to 1 Al (×3)", "Al(N(CH3)2)3*": "Al to 2 Al and 1 Zr; N to 1 Al (×2)", "Cl*": "Cl to 2 Al"}, "along_the_path": {"before": {"eV_against_the_top_on_the_structures_mesh": -0.61, "parting_Al1–Cl29_Å": 2.17, "bonded": "N to 1 Al (×2)"}, "top": {"eV_against_the_top_on_the_structures_mesh": 0.0, "parting_Al1–Cl29_Å": 2.81, "bonded": "Al to 2 Al; N to 1 Al (×2); Cl to 1 Al"}, "after": {"eV_against_the_top_on_the_structures_mesh": -0.5, "parting_Al1–Cl29_Å": 4.23, "bonded": "Al to 2 Al and 1 Zr; N to 1 Al (×2); Cl to 2 Al"}}, "at_the_top": {"bonds_to_the_slab_Å": {"Al1–Al(s)": [2.94, 3.02], "N15–Al(s)": [2.05], "N24–Al(s)": [1.99], "Cl29–Al(s)": [2.28]}, "own_bonds_Å": {"Al1–N6": 1.82, "C2–N6": 1.45, "N6–C7": 1.45, "Al1–N15": 1.95, "C11–N15": 1.49, "N15–C16": 1.49, "Al1–N24": 1.98, "C20–N24": 1.48, "N24–C25": 1.48, "Al1–Cl29": 2.81}, "bader_charge_e": -1.31, "bader_charges_e": {"Al1": 2.17, "C2": 0.36, "N6": -1.38, "C7": 0.35, "C11": 0.27, "N15": -1.52, "C16": 0.29, "C20": 0.28, "N24": -1.51, "C25": 0.27, "Cl29": -0.86}, "work_function_eV": {"clean": 4.21, "with_it": 3.88}, "largest_move_of_a_slab_atom_Å": 0.18, "wavenumbers_cm-1": "76i 47 52 62 68 81 116 124 134 143 158 183 195 201 214 216 224 240 251 254 259 274 289 314 335 341 369 390 448 485 512 534 608 876 879 969 1005 1010 1055 1061 1069 1077 1081 1087 1121 1128 1131 1149 1196 1201 1250 1369 1382 1395 1398 1405 1408 1412 1418 1421 1425 1431 1436 1437 1448 1452 1453 1458 1469 2825 2848 2849 2855 2862 2877 2900 2904 2944 2953 2955 2959 2991 2991 3002 3025 3030 3043", "structure_Å": "Al1 0.00 0.00 2.40; C2 0.45 -0.25 5.25; H3 0.30 -1.31 5.02; H4 1.50 -0.12 5.59; H5 -0.20 -0.01 6.12; N6 0.12 0.59 4.11; C7 0.23 2.00 4.48; H8 0.01 2.66 3.63; H9 -0.48 2.25 5.30; H10 1.25 2.26 4.83; C11 2.09 -1.87 2.64; H12 2.14 -1.78 3.74; H13 2.53 -2.85 2.36; H14 2.69 -1.07 2.20; N15 0.68 -1.81 2.16; C16 -0.04 -2.98 2.70; H17 0.52 -3.90 2.44; H18 -1.03 -3.07 2.24; H19 -0.14 -2.94 3.80; C20 -2.76 -0.92 2.86; H21 -3.83 -0.68 2.74; H22 -2.50 -0.86 3.93; H23 -2.60 -1.94 2.49; N24 -1.95 0.05 2.07; C25 -2.39 1.40 2.48; H26 -3.47 1.54 2.25; H27 -1.83 2.18 1.93; H28 -2.25 1.54 3.56; Cl29 2.31 1.57 2.09; Al(s) -1.96 -0.29 0.11; Al(s) 0.49 -1.78 0.12; Al(s) 2.69 1.84 -0.15"}}, "notes": ["Whatever has over nine atoms other than H is in a wider cell than the rest. Each energy is taken against its own cell's clean slab."], "run_times": ["a search for a fragment's poses with the learned potential PET-MAD (169 atoms): 1,173 s on 16 vCPUs (AMD EPYC).", "a search for a step's saddles with the learned potential PET-MAD (169 atoms): 2,535 s on 16 vCPUs (AMD EPYC).", "rev-vdW-DF2 search for a saddle and its ends in our DFT code, with the learned potential PET-MAD choosing the steps (169 atoms): 1,504 s on 16 vCPUs (AMD EPYC).", "rev-vdW-DF2 relaxation of a slab in our DFT code (140 atoms): 65 s on 16 vCPUs (AMD EPYC).", "rev-vdW-DF2 single point on a slab in our DFT code, with a search for lower electronic states, 3 runs (140 to 169 atoms): 54 to 376 s each on 16 vCPUs (AMD EPYC).", "r²SCAN+rVV10 single point on a slab in our DFT code, with a search for lower electronic states, 2 runs (140 to 169 atoms): 318 to 431 s each on 16 vCPUs (Intel Xeon).", "optB88-vdW single point on a slab in our DFT code, with a search for lower electronic states, 2 runs (140 to 169 atoms): 82 to 87 s each on 16 vCPUs (AMD EPYC, Intel Xeon).", "RPBE single point on a slab in our DFT code, with a search for lower electronic states, 2 runs (140 to 169 atoms): 33 to 44 s each on 16 vCPUs (AMD EPYC).", "searches for saddles and their ends with a learned potential, and not DFT (169 atoms): 26 s on one shared H100.", "rev-vdW-DF2 force constants of an adsorbate by finite differences in our DFT code, 5 runs (169 atoms): 1,125 to 3,597 s each on 16 vCPUs (AMD EPYC, Intel Xeon)."]}